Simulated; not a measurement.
{"formula": "Ti2TaMo2", "space_group": "R-3m", "property": "orbital make-up of the electronic states", "method": {"name": "r²SCAN, with Löwdin's projections of the states", "program": "our DFT code", "known_error": "In our tests on 61 crystals, our DFT code and VASP agreed within 0.05 eV on a centre and 1 point on a share nine times in ten, but another choice of orbitals often changes a share by 10 to 60% of itself, and typically moves a centre by 0.1 eV, or by 0.3 for an early metal's d and 0.7 for a metal's p."}, "notes": ["Our DFT code projects the states on free atoms' orbitals, made orthogonal by Löwdin's method, and our own script averages over energy, so counts and shares are approximate.", "A shell's centre is the mean energy of the middle 80% of its filled states, over all its element's atoms, and its marks are the means around their 10% and 90% points. Its count includes its share of the bonds, so a formally empty shell has one too.", "Energies are from the Fermi level, and states are counted down to −17 eV. A shell may have gaps between its marks, so its centre is a mean and needn't be a level. Weight in a distant band can pull a mark far out, and the centre too.", "Densities of states are of both spins, and are converged to about 5%, except beside narrow peaks and in dips. Those at the Fermi level are averaged over about 0.1 eV, so beside a steep edge they take in its tail.", "The rest of the states lies in shells that aren't named, such as most elements' outer s, or in no orbital, as between the atoms. Most metals' empty p shells aren't projected on, so their neighbours' counts and shares take in part of that weight.", "These states are calculated without spin–orbit coupling, which would split Ta 5d."], "caution": "The crystal's structure or ground state is in some doubt; see the notes after the results.", "values": {"filled_shells": {"Ti 3d": {"electrons_per_atom": 2.8, "centre_eV": -1.5, "lower_mark_eV": -3.3, "upper_mark_eV": -0.2}, "Ta 5d": {"electrons_per_atom": 4.0, "centre_eV": -1.96, "lower_mark_eV": -3.5, "upper_mark_eV": -0.5}, "Mo 4d": {"electrons_per_atom": 5.5, "centre_eV": -1.93, "lower_mark_eV": -3.5, "upper_mark_eV": -0.6}}, "states_at_the_fermi_level_per_eV_per_atom": 1.1, "mean_states_per_eV_per_atom_in_ranges_from_the_fermi_level": {"−1.5 to 0 eV": 1.25, "−0.3 to 0 eV": 1.12, "0 to 0.3 eV": 0.93, "0 to 1.5 eV": 0.68}, "shares_at_the_fermi_level_percent": {"Ti 3d": 49, "Mo 4d": 25, "Ta 5d": 13, "the rest": 13}, "states_at_the_fermi_level_per_eV_per_atom_of_its_element": {"Ti 3d": 1.35, "Ta 5d": 0.69, "Mo 4d": 0.7}}, "structure": {"cell": {"a": 4.505, "c": 14.006}, "sites": [["Ti", "6c", 0, 0, 0.2107], ["Ta", "3a", 0, 0, 0], ["Mo", "6c", 0, 0, 0.407]], "relaxed_in": "r²SCAN", "starting_structure": "a calculated one from the Alexandria database"}, "ground_state": {"method": "r²SCAN", "program": "our DFT code", "energy_above_hull_meV_per_atom": 0, "magnetic_order": "ferromagnetic", "kind_of_order_is_decided_in_this_method": false}, "notes_on_the_results": {"notes": ["Within 1.5 eV of the Fermi level the density of states, per eV and atom and averaged over about 0.1 eV, is highest (1.55) at the lower end of that range. Within 1.5 eV of the Fermi level it is lowest (0.41) at +0.90 eV.", "The remaining notes are on the crystal's structure and ground state.", "The magnetic order is undecided, since the lowest states are too close to rank with confidence. DFT often gives a metal weak moments that the real one lacks, so this one's may not be real."]}, "run_times": {"this_property": ["Our DFT code, r²SCAN single point with density of states (5 atoms, 10×10×10 k-mesh, 18×18×18 k-mesh for the density of states, spin-polarised): 33 s on 16 vCPUs (AMD EPYC)."]}}